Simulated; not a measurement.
{"formula": "RbSb", "space_group": "P2_12_12_1", "property": "relaxed structure and ground state", "method": {"name": "PBE", "program": "VASP 6.6.1", "in_general": "The crystal is relaxed with density functional theory in VASP, a plane-wave PAW code, using PBE, a GGA functional, with spin. DFT starts from a learned potential's guess (PET-MAD or PET-OMat) where that lies near the starting structure, and from the starting structure too where the guess goes far. A few collinear magnetic orders are tried wherever a moment survives, and the relaxation keeps the starting symmetry unless such an order lowers it. All this is at 0 K, for perfectly ordered crystals, without zero-point energy, spin–orbit coupling, a Hubbard U or long-range dispersion forces. VASP gives the energies, forces and stresses, and our own optimiser moves the atoms and the cell, with the stress corrected for the finite cutoff."}, "values": {"volume_Å3_per_atom": 44.96, "density_g_per_cm3": 3.83, "formation_energy_eV_per_atom": -0.43, "band_gap_eV": 0.55, "least_direct_gap_eV": 0.55, "magnetic_order": "none"}, "structure": {"cell": {"a": 7.357, "b": 7.502, "c": 13.032}, "sites": [["Rb", "4a", 0.0962, 0.1006, 0.4191], ["Rb", "4a", 0.1683, 0.352, 0.7917], ["Sb", "4a", 0.0919, 0.5557, 0.5357], ["Sb", "4a", 0.1692, 0.1732, 0.1178]], "relaxed_in": "PBE", "starting_structure": "a measured one from the Crystallography Open Database", "before_relaxation": {"space_group": "P2_12_12_1", "cell": {"a": 7.197, "b": 7.315, "c": 12.815}, "sites": [["Rb", "4a", 0.0926, 0.1028, 0.4169], ["Rb", "4a", 0.1744, 0.3443, 0.7866], ["Sb", "4a", 0.0897, 0.5551, 0.5341], ["Sb", "4a", 0.174, 0.1701, 0.1194]]}}, "measured": ["Measured at an unlisted temperature: a = 7.197 Å, b = 7.315 Å and c = 12.815 Å (Zeitschrift für Naturforschung B 34, 1678, 1979; COD 7221396). The relaxed volume is 6.6% larger. In the measured cell, the relaxed fractional coordinates put every atom within 0.10 Å of its measured place."], "notes_on_the_results": {"notes": ["Relaxed RbSb: space group P2_12_12_1, 16 atoms in the primitive cell, 44.96 Å³ per atom, 3.83 g/cm³", "Neighbours: Rb1 has 7 Sb at 3.73 to 4.36 Å and 6 Rb at 4.16 to 4.80 Å [1 more Sb at 4.74 Å]. Rb2 has 8 Sb (5 at 3.70 to 3.87 and 3 at 4.39 to 4.70 Å) and 6 Rb at 4.16 to 4.76 Å. Sb1 has 2 Sb at 2.89 and 2.91 Å (116° apart) and 6 Rb at 3.70 to 3.94 Å [1 more Rb at 4.36 Å]. Sb2 has 2 Sb at 2.89 and 2.91 Å (111° apart) and 7 Rb at 3.73 to 4.46 Å [2 more Rb at 4.70 to 4.74 Å].", "Formation energy: −0.430 eV per atom, from bcc Rb (space group Im-3m) and rhombohedral Sb (space group R-3m).", "Magnetism: no moments survive from a start with parallel spins.", "Band gap (PBE): 0.55 eV, direct, at Γ."]}, "run_times": {"this_calculation": ["VASP, PBE single point (16 atoms, 8 k-points, spin-polarised, light settings): 1.7 min on 32 vCPUs (AMD EPYC).", "The learned potential PET-OMat, finite-difference Hessian to precondition DFT's relaxation, 2 runs (16 atoms): 8 to 9 s each on 4 vCPUs (Intel Xeon).", "VASP, PBE relaxation, 2 runs (16 atoms): 6.3 min (18 k-points, 4 steps) and 13 min (36 k-points, 3 steps) on 32 vCPUs (AMD EPYC).", "VASP, PBE single point with band energies (16 atoms, 36 k-points, bands at 70 k-points): 13 min on 32 vCPUs (AMD EPYC).", "Together these used 18 vCPU-hours."]}}